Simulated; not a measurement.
{"formula": "RbNa2Cd2F7", "space_group": "I4/mmm", "property": "Bader charges", "method": {"name": "r²SCAN, with Bader's analysis of the density", "program": "our DFT code", "known_error": "In our tests on over 100 crystals, our DFT code's and VASP's mean charges of an element differed by 0.01 e in the median, and by about 0.3 e at most, in perchlorates, where our DFT code's match a calculation with all the electrons."}, "notes": ["A Bader charge is not an oxidation state: in a salt it's usually smaller, and in an alloy it also counts how the atoms share the space.", "Our own script averages the atoms' charges, and gives any maximum of the density on a bond between two like atoms of a non-metal or metalloid to those atoms.", "The remaining notes are on the crystal's structure and ground state.", "The gap of a halide in r²SCAN is typically 25 to 35% too narrow, by our tests."], "values": {"mean_charges_e": {"Rb": 0.92, "Na": 0.9, "Cd": 1.49, "F": -0.81}, "mean_basin_volumes_Å3": {"Rb": 26.5, "Na": 7.9, "Cd": 14.0, "F": 16.4}}, "structure": {"cell": {"a": 4.469, "c": 18.592}, "sites": [["Rb", "2a", 0, 0, 0], ["Na", "4d", 0, 0.5, 0.25], ["Cd", "4e", 0, 0, 0.383], ["F", "2b", 0, 0, 0.5], ["F", "4e", 0, 0, 0.2638], ["F", "8g", 0, 0.5, 0.1202]], "relaxed_in": "r²SCAN", "starting_structure": "a calculated one from the Alexandria database"}, "ground_state": {"method": "r²SCAN", "program": "our DFT code", "energy_above_hull_meV_per_atom": 26, "magnetic_order": "none"}, "run_times": {"this_property": ["Our DFT code, r²SCAN single point with Bader charges (12 atoms, 243 k-points): 8 s on 4 vCPUs (Intel Xeon)."]}}